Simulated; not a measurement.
{"series": "Competing phases: rutile TiO₂ with n times 1 Zn for Ti and 1 O vacancy, in the lowest arrangement found, stress-free", "what_changes": "the share", "about": "These values are gathered from the members' own records, and the series may have further members that aren't given here. A pair of members is compared in the methods that have both. The methods disagree on it if two put it in opposite orders, each by more than any stated margin, and it's otherwise too close to tell if one is within that margin. Signs are counted likewise. A percentage is null where the mean size is within the margin. Agreement between methods doesn't show that they're right.", "quantities": [{"quantity": "the anatase phase's energy over the rutile one's, in meV per formula unit", "methods_and_checks": [{"for": ["n = 0"], "about": "DFT in VASP at 0 K, in small ordered cells, from structures that the learned potential PET-MAD proposed. Each functional has its own relaxations, but for HSE06, which is on the r²SCAN+rVV10 structures. Of the checks against measurements that bear on such cells, r²SCAN+rVV10 passed none and missed 1, as the members' records say. Every method here puts undoped anatase, brookite and α-PbO₂-type TiO₂ below rutile, though all three are measured to lie above it."}, {"for": ["n = 1 in 16 formula units, Ti₁₅ZnO₃₁", "n = 1 in 12 formula units, Ti₁₁ZnO₂₃", "n = 1 in 8 formula units, Ti₇ZnO₁₅", "n = 2 in 8 formula units, Ti₆Zn₂O₁₄"], "about": "DFT in VASP at 0 K, in small ordered cells, from structures that the learned potential PET-MAD proposed. Each functional has its own relaxations, but for HSE06, which is on the r²SCAN+rVV10 structures. Of the checks against measurements that bear on such cells, r²SCAN+rVV10 passed none and missed 1, as the members' records say. A doped cell is one arrangement in one shape of cell, either of which can decide the sign of a change. Every method here puts undoped anatase, brookite and α-PbO₂-type TiO₂ below rutile, though all three are measured to lie above it."}], "members": [{"member": "n = 0", "r²SCAN+rVV10": -4.3, "PBEsol": -62.8, "LDA": -34.6, "HSE06": -91.3}, {"member": "n = 1 in 16 formula units, Ti₁₅ZnO₃₁", "r²SCAN+rVV10": 28.0, "PBEsol": -30.3, "LDA": 5.5, "HSE06": -68.3}, {"member": "n = 1 in 12 formula units, Ti₁₁ZnO₂₃", "r²SCAN+rVV10": 9.3, "PBEsol": -46.2, "LDA": -9.2, "HSE06": -88.4}, {"member": "n = 1 in 8 formula units, Ti₇ZnO₁₅", "r²SCAN+rVV10": 23.1, "PBEsol": -34.4, "LDA": 10.1, "HSE06": -84.3}, {"member": "n = 2 in 8 formula units, Ti₆Zn₂O₁₄", "note": "As the cell repeats, its added Zn atoms form endless rows of sites under 4.7 Å apart. From some starts the learned potential relaxed the rutile cell into another structure, which it put about 135 meV per formula unit lower, so that cell is probably only metastable. The anatase cell ends in another form in the LDA than in r²SCAN+rVV10 and PBEsol, so their values are for different structures, in which some distances differ by about 0.8 Å or more, even at one volume. From some starts the learned potential relaxed the anatase cell into another structure, which it put about 126 meV per formula unit lower, so that cell is probably only metastable. The anatase cell is partly rebuilt, since in r²SCAN+rVV10 and PBEsol its framework has 4 bonds that the ideal phase lacks. The anatase cell is partly rebuilt, since in the LDA its framework has 6 bonds that the ideal phase lacks. The anatase cell is at the edge of what counts as that phase, since in the LDA its bonds or its shape have changed by more than the search itself allowed.", "r²SCAN+rVV10": -153.5, "PBEsol": -154.2, "LDA": -139.7, "HSE06": -192.4}], "agreement": {"margin": 1.5, "all methods": {"on_each_member's_sign": {"agree": 2, "disagree": 3}, "on_each_pair's_order": {"agree": 9, "disagree": 1}}, "PBEsol against r²SCAN+rVV10": {"on_each_member's_sign": {"agree": 2, "disagree": 3}, "on_each_pair's_order": {"agree": 10, "disagree": 0}, "mean_difference": -46.1, "mean_absolute_difference_as_percent_of_the_mean_size": 105.6, "mean_absolute_difference_in_changes_between_members_as_percent_of_their_mean_size": 30.3}, "LDA against r²SCAN+rVV10": {"on_each_member's_sign": {"agree": 4, "disagree": 1}, "on_each_pair's_order": {"agree": 9, "disagree": 1}, "mean_difference": -14.1, "mean_absolute_difference_as_percent_of_the_mean_size": 45.0, "mean_absolute_difference_in_changes_between_members_as_percent_of_their_mean_size": 25.0}, "HSE06 against r²SCAN+rVV10": {"on_each_member's_sign": {"agree": 2, "disagree": 3}, "on_each_pair's_order": {"agree": 10, "disagree": 0}, "mean_difference": -85.5, "mean_absolute_difference_as_percent_of_the_mean_size": 195.8, "mean_absolute_difference_in_changes_between_members_as_percent_of_their_mean_size": 37.8}}}, {"quantity": "the brookite phase's energy over the rutile one's, in meV per formula unit", "methods_and_checks": [{"for": ["n = 0"], "about": "DFT in VASP at 0 K, in small ordered cells, from structures that the learned potential PET-MAD proposed. Each functional has its own relaxations, but for HSE06, which is on the r²SCAN+rVV10 structures. Of the checks against measurements that bear on such cells, r²SCAN+rVV10 passed none and missed 1, as the members' records say. Every method here puts undoped anatase, brookite and α-PbO₂-type TiO₂ below rutile, though all three are measured to lie above it."}, {"for": ["n = 1 in 16 formula units, Ti₁₅ZnO₃₁", "n = 1 in 8 formula units, Ti₇ZnO₁₅", "n = 2 in 8 formula units, Ti₆Zn₂O₁₄"], "about": "DFT in VASP at 0 K, in small ordered cells, from structures that the learned potential PET-MAD proposed. Each functional has its own relaxations, but for HSE06, which is on the r²SCAN+rVV10 structures. Of the checks against measurements that bear on such cells, r²SCAN+rVV10 passed none and missed 1, as the members' records say. A doped cell is one arrangement in one shape of cell, either of which can decide the sign of a change. Every method here puts undoped anatase, brookite and α-PbO₂-type TiO₂ below rutile, though all three are measured to lie above it."}], "members": [{"member": "n = 0", "r²SCAN+rVV10": -15.7, "PBEsol": -41.3, "LDA": -31.4, "HSE06": -40.8}, {"member": "n = 1 in 16 formula units, Ti₁₅ZnO₃₁", "r²SCAN+rVV10": -6.4, "PBEsol": -28.7, "LDA": -19.4, "HSE06": -31.8}, {"member": "n = 1 in 8 formula units, Ti₇ZnO₁₅", "r²SCAN+rVV10": -10.2, "PBEsol": -29.2, "LDA": -19.1, "HSE06": -36.7}, {"member": "n = 2 in 8 formula units, Ti₆Zn₂O₁₄", "note": "As the cell repeats, its added Zn atoms form endless rows of sites under 4.7 Å apart. From some starts the learned potential relaxed the rutile cell into another structure, which it put about 135 meV per formula unit lower, so that cell is probably only metastable. The brookite cell ends in another form in PBEsol than in r²SCAN+rVV10 and the LDA, so their values are for different structures, in which some distances differ by about 0.9 Å or more, even at one volume. From some starts the learned potential relaxed the brookite cell into another structure, which it put about 90 meV per formula unit lower, so that cell is probably only metastable. The brookite cell is partly rebuilt, since in r²SCAN+rVV10 and the LDA its framework has 2 bonds that the ideal phase lacks. HSE06's energy for the brookite cell isn't for the form that r²SCAN+rVV10 kept, but for another of that functional's relaxed forms, which HSE06 puts 20 meV per formula unit lower. ", "r²SCAN+rVV10": -88.1, "PBEsol": -112.8, "LDA": -97.4, "HSE06": -150.9}], "agreement": {"margin": 1.5, "all methods": {"on_each_member's_sign": {"agree": 4, "disagree": 0}, "on_each_pair's_order": {"agree": 5, "disagree": 0, "too_close_to_tell": 1}}, "PBEsol against r²SCAN+rVV10": {"on_each_member's_sign": {"agree": 4, "disagree": 0}, "on_each_pair's_order": {"agree": 5, "disagree": 0, "too_close_to_tell": 1}, "mean_difference": -22.9, "mean_absolute_difference_as_percent_of_the_mean_size": 76.1, "mean_absolute_difference_in_changes_between_members_as_percent_of_their_mean_size": 8.9}, "LDA against r²SCAN+rVV10": {"on_each_member's_sign": {"agree": 4, "disagree": 0}, "on_each_pair's_order": {"agree": 5, "disagree": 0, "too_close_to_tell": 1}, "mean_difference": -11.7, "mean_absolute_difference_as_percent_of_the_mean_size": 39.0, "mean_absolute_difference_in_changes_between_members_as_percent_of_their_mean_size": 9.6}, "HSE06 against r²SCAN+rVV10": {"on_each_member's_sign": {"agree": 4, "disagree": 0}, "on_each_pair's_order": {"agree": 6, "disagree": 0}, "mean_difference": -35.0, "mean_absolute_difference_as_percent_of_the_mean_size": 116.1, "mean_absolute_difference_in_changes_between_members_as_percent_of_their_mean_size": 45.6}}}, {"quantity": "the α-PbO₂-type phase's energy over the rutile one's, in meV per formula unit", "methods_and_checks": [{"for": ["n = 0"], "about": "DFT in VASP at 0 K, in small ordered cells, from structures that the learned potential PET-MAD proposed. Each functional has its own relaxations, but for HSE06, which is on the r²SCAN+rVV10 structures. Of the checks against measurements that bear on such cells, r²SCAN+rVV10 passed none and missed 1, as the members' records say. Every method here puts undoped anatase, brookite and α-PbO₂-type TiO₂ below rutile, though all three are measured to lie above it."}, {"for": ["n = 1 in 16 formula units, Ti₁₅ZnO₃₁", "n = 1 in 12 formula units, Ti₁₁ZnO₂₃", "n = 1 in 8 formula units, Ti₇ZnO₁₅", "n = 2 in 8 formula units, Ti₆Zn₂O₁₄"], "about": "DFT in VASP at 0 K, in small ordered cells, from structures that the learned potential PET-MAD proposed. Each functional has its own relaxations, but for HSE06, which is on the r²SCAN+rVV10 structures. Of the checks against measurements that bear on such cells, r²SCAN+rVV10 passed none and missed 1, as the members' records say. A doped cell is one arrangement in one shape of cell, either of which can decide the sign of a change. Every method here puts undoped anatase, brookite and α-PbO₂-type TiO₂ below rutile, though all three are measured to lie above it."}], "members": [{"member": "n = 0", "r²SCAN+rVV10": -26.6, "PBEsol": -22.4, "LDA": -28.5, "HSE06": -6.2}, {"member": "n = 1 in 16 formula units, Ti₁₅ZnO₃₁", "r²SCAN+rVV10": 8.0, "PBEsol": 13.4, "LDA": 7.3, "HSE06": 26.8}, {"member": "n = 1 in 12 formula units, Ti₁₁ZnO₂₃", "r²SCAN+rVV10": -4.3, "PBEsol": 3.0, "LDA": -4.2, "HSE06": 15.7}, {"member": "n = 1 in 8 formula units, Ti₇ZnO₁₅", "r²SCAN+rVV10": 4.8, "PBEsol": 5.6, "LDA": 5.2, "HSE06": 11.3}, {"member": "n = 2 in 8 formula units, Ti₆Zn₂O₁₄", "note": "As the cell repeats, its added Zn atoms form endless rows of sites under 4.7 Å apart. From some starts the learned potential relaxed the rutile cell into another structure, which it put about 135 meV per formula unit lower, so that cell is probably only metastable. The α-PbO₂-type cell ends in another form in PBEsol than in r²SCAN+rVV10 and the LDA, so their values are for different structures, in which some distances differ by about 1.6 Å or more, even at one volume. From some starts the learned potential relaxed the α-PbO₂-type cell into another structure, which it put about 156 meV per formula unit lower, so that cell is probably only metastable. The α-PbO₂-type cell is partly rebuilt, since in r²SCAN+rVV10 and the LDA its framework has 2 bonds that the ideal phase lacks. The α-PbO₂-type cell is partly rebuilt, since in PBEsol its framework has 4 bonds that the ideal phase lacks. HSE06's energy for the α-PbO₂-type cell isn't for the form that r²SCAN+rVV10 kept, but for another of that functional's relaxed forms, which HSE06 puts 26 meV per formula unit lower. ", "r²SCAN+rVV10": -156.5, "PBEsol": -122.1, "LDA": -144.9, "HSE06": -121.7}], "agreement": {"margin": 1.5, "all methods": {"on_each_member's_sign": {"agree": 4, "disagree": 1}, "on_each_pair's_order": {"agree": 9, "disagree": 1}}, "PBEsol against r²SCAN+rVV10": {"on_each_member's_sign": {"agree": 4, "disagree": 1}, "on_each_pair's_order": {"agree": 10, "disagree": 0}, "mean_difference": 10.4, "mean_absolute_difference_as_percent_of_the_mean_size": 26.0, "mean_absolute_difference_in_changes_between_members_as_percent_of_their_mean_size": 19.5}, "LDA against r²SCAN+rVV10": {"on_each_member's_sign": {"agree": 5, "disagree": 0}, "on_each_pair's_order": {"agree": 10, "disagree": 0}, "mean_difference": 1.9, "mean_absolute_difference_as_percent_of_the_mean_size": 7.3, "mean_absolute_difference_in_changes_between_members_as_percent_of_their_mean_size": 7.8}, "HSE06 against r²SCAN+rVV10": {"on_each_member's_sign": {"agree": 4, "disagree": 1}, "on_each_pair's_order": {"agree": 9, "disagree": 1}, "mean_difference": 20.1, "mean_absolute_difference_as_percent_of_the_mean_size": 50.2, "mean_absolute_difference_in_changes_between_members_as_percent_of_their_mean_size": 16.1}}}]}